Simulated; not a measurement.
{"formula": "Pd12Ga3Sb", "space_group": "P4/mmm", "property": "plasma frequency and Fermi velocity", "method": {"name": "r²SCAN", "program": "The DFT code and BoltzTraP2 26.3.1", "known_error": "In our tests on 28 metals, its plasma frequencies missed the measured ones by 13% in the median and were mostly too high, most of all in the magnets Fe and FeSn, at 1.7 and 2.6 times the measured."}, "notes": ["BoltzTraP2 interpolated the bands from 1467 irreducible k-points. The sums over the Fermi surface are at 300 K, without spin–orbit coupling. The plasma frequency is Drude's, unscreened. All electrons are taken to have one mean free path λ, which isn't calculated. Correlations that make electrons heavier are left out."], "structure": {"cell": {"a": 3.931, "c": 15.576}, "sites": [["Pd", "1a", 0, 0, 0], ["Pd", "1b", 0, 0, 0.5], ["Pd", "2g", 0, 0, 0.246], ["Pd", "4i", 0, 0.5, 0.1224], ["Pd", "4i", 0, 0.5, 0.3685], ["Ga", "1c", 0.5, 0.5, 0], ["Ga", "2h", 0.5, 0.5, 0.2419], ["Sb", "1d", 0.5, 0.5, 0.5]], "relaxed_in": "r²SCAN", "starting_structure": "a calculated one from the Alexandria database"}, "values": {"plasma_frequency_eV": 3.27, "rms_fermi_velocity_1e5_m_per_s": 3.01, "resistivity_times_mean_free_path_1e-16_ohm_m2": 16.2, "lowest_plasma_frequency_eV": 2.74, "highest_plasma_frequency_eV": 3.5, "resistivity_times_mean_free_path_along_best_axis_1e-16_ohm_m2": 14.2, "resistivity_times_mean_free_path_along_worst_axis_1e-16_ohm_m2": 22.3}, "ground_state": {"method": "r²SCAN", "program": "dft", "energy_above_hull_meV_per_atom": 50, "magnetic_order": "none"}, "notes_on_the_results": {"notes": ["The plasma frequency is 3.50 eV in the ab plane and 2.74 along c, with a root mean square of 3.27. On their own k-mesh, these sums have 0.68 states per eV and atom at the Fermi level.", "The resistivity times λ is 14.2 × 10⁻¹⁶ Ω m² in the ab plane and 22.3 along c, with a harmonic mean of 16.2."]}, "run_times": {"this_property": ["r²SCAN single point with band energies, 11 runs (16 atoms, 196 k-points): from 7 s (bands at 44 k-points) to 50 s (bands at 320 k-points) on 16 vCPUs, summing to 4.9 min.", "BoltzTraP2, band interpolation and Boltzmann transport, 5 runs (16 atoms): from 3 s (11 bands, 44 irreducible k-points) to 20 s (12 bands, 1,467 irreducible k-points) on 4 vCPUs (Intel Xeon), summing to 40 s.", "Together these used 81 vCPU-minutes."]}}